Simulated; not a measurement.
{"material": "amorphous Si₂₀As₉Te₇₁", "family": "selector and phase-change alloys", "design": {"base": "Te", "second": "Si", "second_percent": 20, "third": "As", "third_percent": 9, "fourth": null, "fourth_percent": 0}, "nominal_atomic_percent": {"As": 9.0, "Si": 20.0, "Te": 71.0}, "method": "One cell of this glass, which learned potentials quenched from the melt and DFT then relaxed. One cell's values scatter about the glass's. The melts were cooled under a load, which was chosen to bring six trial glasses near their measured densities. So fast a quench leaves more disorder than a real glass has, and the composition may really crystallise or unmix. VASP then calculated the cells in r²SCAN+rVV10 at one k-point, without spin. A cell counts as relaxed if no force is over 0.15 eV/Å. A learned potential proposes how the ions follow a strain or a field, and directions in which it slides are pinned. That can leave one cell's modulus a fifth too high. The moduli are Voigt's averages, an upper bound. Neighbours are counted within 0.4 Å of the sum of their covalent radii but not across four-membered rings, and their means are over the atoms. The mean bond length averages each kind of bond's median. The formation energy is from the elements' crystals and molecules, whose runs had their own cutoff and k-meshes, with no correction. The electrons' responses are plain r²SCAN's. The spectrum is of independent electrons on a finer mesh, with the empty bands raised by HSE06's shift. Tauc's line is fitted where α is 100,000 to 400,000 per cm. The index is at 1550 nm, from that spectrum alone. The index leaves out the defects' absorption, below the Tauc gap or under 0.25 eV in r²SCAN. A nearly gapless cell's index can be a fifth from the others'.", "check_against_measurements": {"summary": "Against measurements on chalcogenide films and glasses, this method's mean error, and its root-mean-square error in a change, were: density 3% low and 4% (32 cases, and 1 with no value); Young's modulus 14% low and 20% (32 cases); index 7% high and 11% (18 cases); dielectric constant κ 4% high and 24% (8 cases, and 2 with no value); Tauc gap 22% low and 29% (27 cases). Over amorphous materials of all sorts, they were 1% high and 2% for 50 bond lengths, and 1% high and 13% for 53 coordination numbers. Between like materials the Tauc gap did no better than predicting no change. There were too few cases to judge dielectric constant κ. No formation energy or thermal conductivity was compared.", "properties": {"density": {"bar": "met", "least_change_taken_as_resolved": "10%"}, "Young's modulus": {"bar": "missed, with an error in a change of 20%, against a bar of 13% and 44% for predicting no change", "least_change_taken_as_resolved": "22%"}, "refractive index": {"bar": "missed, with an error in a change of 11%, against a bar of 3.5% and 22% for predicting no change", "least_change_taken_as_resolved": "13%"}, "mean bond length": {"bar": "missed, with an error in a change of 2.7% among films, against a bar of 2% and 22% for predicting no change", "least_change_taken_as_resolved": "4%"}, "mean coordination number": {"bar": "missed, with an error in a change of 13% (15% among films), against a bar of 10% and 69% for predicting no change", "least_change_taken_as_resolved": "17%"}}, "failed": {"Tauc gap, between like materials": "an error in a change of 29%, against a bar of 9% and 24% for predicting no change"}}, "atoms_in_the_cell": {"As": 10, "Si": 20, "Te": 72}, "density_g_per_cm3": 4.954, "youngs_modulus_gpa": 19.416, "mean_coordination": 2.569, "mean_bond_length_angstrom": 2.615, "formation_energy_ev_per_atom": 0.057, "refractive_index": 3.925, "tauc_gap_ev": 0.656, "bulk_modulus_gpa": 16.505, "shear_modulus_gpa": 7.445, "hse06_gap_between_levels_at_gamma_ev": 0.671, "failures": ["It gave no response to a field. The electrons didn't reach self-consistency."], "structure_from_the_learned_potential": {"cubic_cell_side_angstrom": 15.076, "positions_angstrom": {"As": [[13.784, 7.136, 11.986], [5.429, 7.348, 6.7], [1.556, 1.537, 1.972], [2.109, 13.484, 14.683], [14.749, 14.859, 4.913], [2.456, 1.266, 10.896], [6.376, 8.664, 10.388], [14.609, 10.854, 12.74], [8.773, 13.61, 14.542], [4.874, 4.41, 11.301]], "Si": [[14.592, 13.855, 8.286], [9.665, 3.86, 0.801], [5.67, 9.727, 6.873], [6.692, 0.565, 7.619], [7.839, 12.312, 12.76], [1.711, 10.685, 11.641], [8.138, 6.395, 3.097], [4.361, 6.344, 2.499], [3.802, 13.829, 1.235], [9.16, 4.261, 13.645], [10.072, 10.069, 10.556], [0.73, 2.595, 13.337], [13.971, 9.294, 11.002], [5.467, 6.913, 9.074], [9.413, 0.7, 13.765], [4.297, 2.491, 9.987], [2.431, 8.904, 4.834], [0.502, 14.937, 0.596], [9.44, 2.097, 6.821], [5.111, 11.121, 13.954]], "Te": [[2.772, 7.303, 6.745], [4.595, 5.038, 0.324], [1.342, 11.639, 1.409], [4.48, 4.648, 4.353], [9.923, 3.518, 8.846], [5.254, 13.846, 6.746], [2.882, 14.811, 3.401], [3.062, 1.587, 13.486], [10.561, 1.473, 0.88], [3.535, 9.428, 12.898], [14.243, 13.318, 2.027], [14.387, 7.154, 7.149], [14.917, 13.668, 10.815], [7.423, 10.057, 13.815], [4.69, 11.425, 1.38], [11.006, 2.579, 4.889], [0.197, 10.157, 4.975], [2.591, 12.866, 10.741], [8.62, 12.172, 10.36], [11.096, 6.917, 12.446], [6.359, 1.005, 10.083], [11.138, 11.916, 2.515], [11.897, 13.404, 11.198], [14.041, 0.899, 13.968], [4.975, 10.507, 9.167], [11.392, 3.91, 12.568], [1.058, 9.22, 9.672], [2.347, 6.047, 14.197], [7.503, 12.307, 4.328], [12.186, 14.386, 5.235], [4.152, 10.759, 5.098], [10.77, 0.904, 11.604], [3.281, 6.195, 10.133], [6.353, 0.728, 3.254], [12.072, 13.806, 8.266], [11.162, 5.306, 5.448], [7.606, 4.08, 2.283], [13.68, 8.182, 3.151], [8.722, 8.37, 9.189], [10.805, 9.769, 12.935], [9.048, 14.752, 7.437], [1.856, 3.819, 4.274], [1.125, 12.471, 6.931], [6.849, 4.893, 9.64], [9.867, 7.452, 1.581], [14.947, 1.134, 7.334], [8.072, 6.41, 13.272], [2.323, 7.865, 2.484], [7.535, 2.349, 13.326], [12.6, 6.313, 9.208], [3.5, 2.991, 7.665], [0.77, 3.327, 10.927], [11.794, 11.28, 5.309], [2.744, 0.276, 7.264], [8.087, 10.466, 6.498], [8.615, 10.827, 2.258], [12.687, 3.551, 8.9], [12.824, 9.799, 0.94], [8.534, 6.266, 5.598], [8.849, 14.752, 3.212], [12.265, 9.968, 9.21], [11.397, 8.568, 4.705], [14.786, 8.585, 14.152], [11.604, 5.322, 1.466], [5.462, 13.216, 12.57], [11.277, 12.934, 14.594], [0.272, 4.413, 15.004], [6.231, 8.024, 2.855], [7.041, 2.688, 6.273], [14.472, 5.235, 5.22], [5.69, 0.293, 0.589], [14.335, 1.896, 3.269]]}}, "structure_relaxed_by_dft": {"cubic_cell_side_angstrom": 15.211, "positions_angstrom": {"As": [[13.908, 7.15, 11.916], [5.574, 7.466, 6.817], [1.586, 1.329, 2.239], [2.134, 13.743, 14.645], [14.951, 14.711, 5.394], [2.476, 1.363, 10.874], [6.399, 9.072, 10.408], [14.668, 10.889, 12.688], [8.675, 13.617, 14.723], [4.789, 4.505, 11.38]], "Si": [[14.548, 14.261, 8.786], [9.831, 3.604, 1.088], [5.726, 9.872, 6.851], [6.64, 0.64, 7.691], [7.924, 12.468, 12.773], [1.66, 10.802, 11.599], [8.331, 6.37, 3.125], [4.476, 6.284, 2.389], [3.714, 13.875, 1.228], [9.382, 4.222, 14.122], [10.193, 10.238, 10.529], [0.777, 2.761, 13.438], [14.009, 9.343, 10.911], [5.54, 7.198, 9.244], [9.295, 0.619, 14.044], [4.291, 2.623, 9.978], [2.64, 8.91, 4.635], [0.568, 15.157, 0.559], [9.368, 2.143, 6.92], [5.112, 11.345, 13.952]], "Te": [[2.953, 7.513, 6.72], [4.688, 5.043, 0.185], [0.878, 11.737, 0.602], [4.269, 4.665, 4.311], [9.831, 3.55, 8.959], [5.186, 14.129, 6.693], [2.703, 14.458, 3.477], [3.098, 1.731, 13.456], [10.696, 1.216, 0.965], [3.558, 9.633, 12.839], [14.361, 13.569, 1.918], [0.114, 6.092, 7.919], [15.162, 14.042, 11.243], [7.37, 10.192, 13.766], [4.799, 11.594, 1.259], [10.924, 2.466, 4.981], [0.39, 10.096, 4.833], [2.533, 13.003, 10.744], [8.811, 12.388, 10.396], [11.383, 7.0, 12.71], [6.305, 1.089, 10.165], [11.281, 11.929, 2.478], [12.072, 13.85, 11.777], [14.183, 1.19, 14.271], [5.11, 10.899, 9.064], [11.426, 4.028, 12.751], [1.002, 9.315, 9.637], [2.497, 6.197, 14.239], [7.518, 12.126, 4.086], [12.329, 14.226, 5.649], [4.202, 10.882, 5.052], [10.273, 0.757, 11.745], [3.34, 6.398, 10.226], [6.451, 0.673, 3.29], [12.039, 14.18, 8.881], [11.503, 5.126, 5.433], [7.79, 3.986, 2.577], [14.05, 8.49, 3.015], [8.724, 8.598, 9.176], [10.814, 9.928, 12.895], [8.958, 14.91, 7.432], [1.579, 3.904, 4.18], [0.7, 12.774, 7.289], [6.997, 5.359, 10.202], [10.147, 7.302, 1.503], [14.973, 1.232, 7.449], [8.425, 6.544, 14.365], [2.569, 7.947, 2.262], [7.575, 2.494, 13.643], [12.877, 5.955, 9.146], [3.507, 3.047, 7.626], [0.715, 3.388, 10.985], [12.054, 11.534, 5.383], [2.684, 0.327, 7.345], [8.177, 10.548, 6.404], [8.805, 10.744, 2.018], [12.524, 3.164, 9.322], [13.008, 9.879, 0.726], [9.067, 6.546, 5.542], [8.841, 14.59, 3.158], [12.332, 10.067, 9.126], [11.649, 8.299, 4.398], [14.932, 8.629, 14.096], [11.814, 5.082, 1.565], [5.552, 13.421, 12.572], [11.249, 13.158, 14.868], [0.433, 4.587, 15.107], [6.373, 7.932, 2.836], [6.974, 2.85, 6.468], [14.969, 5.779, 5.155], [5.426, 0.475, 0.738], [14.411, 1.532, 3.29]]}}, "run_times": ["melt and quench on a learned NEP in LAMMPS, and an anneal on PET-MAD-S 1.6, 6 runs (98 to 102 atoms): 982 to 1,037 s each on 4 vCPUs (AMD EPYC).", "r²SCAN+rVV10 relaxation in VASP, 6 runs (98 to 102 atoms): 871 to 1,748 s each on 16 vCPUs (AMD EPYC, Intel Xeon).", "r²SCAN response to a field in VASP, with no result, 3 runs: 92 to 9,125 s each on 16 vCPUs (AMD EPYC).", "r²SCAN+rVV10 elastic constants in VASP, 6 runs (98 to 102 atoms): 1,036 to 1,328 s each on 16 vCPUs (AMD EPYC, Intel Xeon).", "HSE06 levels in VASP, 4 runs (98 to 102 atoms): 173 to 247 s each on 16 vCPUs (AMD EPYC).", "r²SCAN optical spectrum in VASP, 4 runs (98 to 102 atoms): 459 to 802 s each on 16 vCPUs (AMD EPYC, Intel Xeon).", "r²SCAN response to a field in VASP (102 atoms): 4,914 s on 16 vCPUs (AMD EPYC)."]}